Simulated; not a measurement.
{"formula": "Sr2Pd4AuAs3", "space_group": "P-4m2", "property": "Mössbauer parameters", "of": {"nucleus": "197Au"}, "method": {"name": "r²SCAN", "program": "dft", "known_error": "Those of linear gold(I) were 11 to 38% too small, and those of square-planar gold(III) up to 1.9 mm/s off, most of all where the measured one is near zero."}, "notes": ["Spin–orbit coupling is left out, which can move the gradients at and beside Au. In our tests it moved some heavy elements' by next to nothing, and Bi's in Bi₂Se₃ by over half.", "The line was fitted to shifts from −1.47 to +2.45 mm/s, so one outside that range may be further off."], "structure": {"cell": {"a": 4.478, "c": 10.116}, "sites": [["Sr", "2g", 0, 0.5, 0.253], ["Pd", "1a", 0, 0, 0], ["Pd", "1b", 0.5, 0.5, 0], ["Pd", "2g", 0, 0.5, 0.6371], ["Au", "1c", 0.5, 0.5, 0.5], ["As", "1d", 0, 0, 0.5], ["As", "2g", 0, 0.5, 0.8775]], "relaxed_in": "r²SCAN", "starting_structure": "a calculated one from the Alexandria database"}, "values": {"sites": {"Au": {"isomer_shift_mm_per_s": null, "quadrupole_splitting_mm_per_s": 1.13, "Vzz_1e21_V_per_m2": 10.6, "asymmetry": 0, "Vzz_axis": "along c"}}}, "ground_state": {"method": "r²SCAN", "program": "dft", "energy_above_hull_meV_per_atom": 68, "magnetic_order": "none"}, "notes_on_the_results": {"notes": ["The parameters are for atoms at rest. Velocities are for the γ ray of 77.3 keV. The splitting has the sign of eQVzz, for the ground level's tabulated quadrupole moment Q of +547 mb (Stone, IAEA, INDC(NDS)-0833, 2021).", "At Au the isomer shift comes out as +2.59 mm/s.", "By Löwdin's projections in the DFT code, Au's d orbitals hold 9.74 electrons, and dxy + dx²−y² − (dxz + dyz)/2 − dz² is +0.01, with z along the axis of Vzz. These counts move charge from anions to cations, so they compare only between sites with like neighbours, and to about 0.03 electron. A positive imbalance makes Vzz more positive, but uneven p orbitals, which aren't counted, often outweigh it.", "The isomer shift is against a source in Pt, from the density at the nucleus by a straight line that is fitted to the measured shifts of 12 sites. It misses those by nearly a fifth of their range, so the shift isn't given as a value."]}, "run_times": {"this_property": ["r²SCAN single point with electric field gradients (10 atoms, 1,960 k-points): 3.8 min on 4 vCPUs (Intel Xeon).", "r²SCAN single point with electric field gradients on a coarser k-mesh as a check (10 atoms, 968 k-points): 59 s on 4 vCPUs (Intel Xeon).", "r²SCAN single point (10 atoms, 432 k-points): 52 s on 4 vCPUs (AMD EPYC).", "Together these used 22 vCPU-minutes."]}}